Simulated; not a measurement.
{"formula": "Na3AgU2Se6", "space_group": "C2/m", "property": "magnetic ground state among collinear orders", "method": {"name": "r²SCAN+rVV10", "program": "dft", "known_error": "On compounds of Ce, Yb and the actinides in our tests, it told rightly whether a magnet has a net moment or is an antiferromagnet in 29 of 41, and gave moments to 30 of 43 that have no magnetic order. Its competing phases and elements may have used any of our builds. Put on one zero, their energies agreed within 0.13 meV per atom in nine of ten, but about one magnetic run in fifty ended in another state."}, "notes": ["The moments are spins alone, and a site's is that within a sphere whose radius is about 0.4 of its atom's shortest bond.", "A label such as Se1 counts that element's sites, in the structure's order.", "The values with spin–orbit coupling rest on a further run, with no atom moved and the spins started along c. All the others leave it out. A small change in an actinide's spin doesn't show that the coupling matters little.", "The polarisation is averaged over about 0.1 eV.", "A partly filled 5f shell has several states in r²SCAN, and a calculation can end in one that is up to 0.1 eV per atom above the lowest, with another gap and another ranking of the magnetic orders.", "The moments on uranium are the spins alone, without the orbital moment, which opposes the spin and is usually as large or larger. The real moments on uranium, and their order, may be quite different, or they may vanish.", "The ground state's two gaps alone don't show whether spin–orbit coupling has inverted the bands.", "r²SCAN+rVV10 can give a metal moments that are too large, or that the real one lacks, and can choose the wrong order."], "caution": "Some of these results are doubtful; see the notes after them.", "values": {"magnetic_order": "ferromagnetic", "kind_of_order_is_decided_in_this_method": false, "net_moment_μB_per_formula_unit": 4.0, "magnetisation_T": 0.15, "site_moments_μB": {"U": 2.03, "Se1": -0.08, "Se2": -0.08}, "spin_polarisation_at_fermi_level_percent": 100, "whole_band_gap_of_the_insulating_spin_eV": 2.31, "with_spin_orbit": {"sizes_of_spin_moments_μB": {"U": 1.89}, "net_spin_moment_μB_per_formula_unit": 3.78}, "without_it_on_the_same_k_points": {"sizes_of_spin_moments_μB": {"U": 2.03}, "net_spin_moment_μB_per_formula_unit": 4.0}, "list_of_orders": [{"order": "parallel spins", "energy_meV_per_magnetic_atom": 0}, {"order": "spins opposed in none of the U–U pairs at 4.10 Å, none at 4.13 Å and all at 7.26 Å", "energy_meV_per_magnetic_atom": 0.1}, {"order": "spins opposed in half of the U–U pairs at 4.10 Å, none at 4.13 Å and 1/4 at 7.26 Å", "energy_meV_per_magnetic_atom": 22}, {"order": "spins opposed in half of the U–U pairs at 4.10 Å, none at 4.13 Å and 3/4 at 7.26 Å", "energy_meV_per_magnetic_atom": 22}, {"order": "spins opposed in all of the U–U pairs at 4.10 Å, none at 4.13 Å and half at 7.26 Å", "energy_meV_per_magnetic_atom": 120}]}, "structure": {"cell": {"a": 7.126, "b": 12.321, "c": 7.261, "beta": 109.07}, "sites": [["Na", "2a", 0, 0, 0], ["Na", "4g", 0, 0.3397, 0], ["Ag", "2d", 0, 0.5, 0.5], ["U", "4h", 0, 0.1675, 0.5], ["Se", "4i", 0.2321, 0, 0.7344], ["Se", "8j", 0.2483, 0.1729, 0.2652]], "relaxed_in": "r²SCAN+rVV10", "starting_structure": "a calculated one from the Alexandria database"}, "ground_state": {"method": "r²SCAN+rVV10", "program": "dft", "energy_above_hull_meV_per_atom": 2}, "notes_on_the_results": {"notes": ["By their coarse meshes of k-points, the list's energies can be several meV off.", "The magnetic order is undecided, since the lowest states are too close to rank with confidence. One of them has opposed spins and no net moment, and the values are for another.", "This is the lowest state found from 14 collinear starts. The list's distances and energies, per U, are from rougher runs with fewer k-points, on the structure relaxed from parallel spins. With the full k-points, and relaxed only where that promised a gain, the best other state lies 0.1 meV per U higher. The list leaves out further states, from +22 up.", "It is a half-metal, with its gap in the minority spin. r²SCAN puts the filled 5f levels of uranium too high and the empty ones too low, which can close a gap, and then makes its magnetic order and spin polarisation unreliable.", "The ground state's bands, in r²SCAN+rVV10, touch or overlap only slightly, and that functional can close a real gap."]}}